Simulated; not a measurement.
{"formula": "Li2Mg2P3O9N", "space_group": "P2_13", "property": "point defect", "of": {"defect": "N vacancy"}, "method": {"name": "HSE06 supercell at one k-point, with the atoms held where r²SCAN left them after a search in PBEsol, and corrected for its size", "program": "VASP 6.6.1, with our DFT code for the band gap and the permittivities, and pydefect 0.10.1 for the correction"}, "notes": ["At the higher charges, the vacancy's holes can bond the anions around it in many ways. So further starting structures brought those anions together, or moved one towards the empty site. The most promising new structures, if any, were also relaxed in r²SCAN, and count where it finds them clearly lower. A still lower one isn't ruled out.", "Only the nearest neighbours are listed, so longer bonds may be left out.", "The remaining notes are on the crystal's structure and ground state.", "The gap in r²SCAN is typically 20 to 30% too narrow, by our tests."], "caution": "Some of these results are doubtful; see the notes after them.", "structure": {"cell": {"a": 9.107}, "sites": [["Li", "4a", 0.0583, 0.0583, 0.0583], ["Li", "4a", 0.8345, 0.8345, 0.8345], ["Mg", "4a", 0.4018, 0.4018, 0.4018], ["Mg", "4a", 0.5806, 0.5806, 0.5806], ["P", "12b", 0.092, 0.2665, 0.347], ["O", "12b", -0.005, 0.6342, 0.1019], ["O", "12b", 0.0094, 0.8861, 0.2099], ["O", "12b", 0.0389, 0.7999, 0.8233], ["N", "4a", 0.2025, 0.2025, 0.2025]], "relaxed_in": "r²SCAN", "starting_structure": "a calculated one from the Open Quantum Materials Database"}, "values": {"host_band_gap_eV": 7.46, "stable_charges": [3, 1, -1, -3], "further_charges_may_be_stable": true, "transition_levels": [{"charges": "+3/+1", "above_valence_band_eV": 2.46, "below_conduction_band_eV": 5.0}, {"charges": "+1/-1", "above_valence_band_eV": 4.78, "below_conduction_band_eV": 2.68}, {"charges": "-1/-3", "above_valence_band_eV": 5.94, "below_conduction_band_eV": 1.52}]}, "ground_state": {"method": "r²SCAN", "program": "our DFT code", "energy_above_hull_meV_per_atom": 1, "magnetic_order": "none"}, "notes_on_the_results": {"notes": ["Charges from +3 to −3 were calculated, in a supercell of 68 atoms whose images lie 9.1 Å apart. There, at one mean-value k-point, away from Γ, VASP relaxed 35 defect structures with PBEsol, and then, with r²SCAN, the best at each charge that the defect held. A relaxation stops, often at its first step in the second functional, once it is predicted to gain under 4 meV more in the first or 8 meV in the second, and that gain is counted. One that runs out of steps may have up to 50 meV left. The size correction (after Kumagai and Oba) uses a static permittivity of 6.3.", "VASP then ran HSE06 on seven of the defect's structures and on the perfect cell, with the atoms held. Those are the states that were stable in r²SCAN or might become so, and the hybrid hasn't tested any other charge. The valence-band top is the perfect cell's highest level, moved by r²SCAN's step from its k-point to the true top, and the gap of 7.5 eV is HSE06's by our DFT code.", "As the Fermi level rises through the gap, the defect's charge goes from +3 to +1, then −1, then −3. (+3/+1) lies 2.46 eV above the valence-band top and 5.00 eV below the conduction-band bottom. It takes more than one electron at once (negative U), and there the charge +2 lies 1.58 eV higher. (+1/−1) lies 4.78 eV above the valence-band top and 2.68 eV below the conduction-band bottom. It takes more than one electron at once, but there the charge 0 lies 0.05 eV higher, so near that a negative U isn't shown. (−1/−3) lies 5.94 eV above the valence-band top and 1.52 eV below the conduction-band bottom. It takes more than one electron at once, but there the charge −2 lies 0.07 eV higher, so near that a negative U isn't shown.", "Counting from the valence-band top, the study from r²SCAN's energies, in the same gap, has (+3/+1) at 2.40 eV; (+1/0) at 4.55 eV; (0/−1) at 4.80 eV; (−1/−2) at 5.94 eV; (−2/−3) at 6.06 eV.", "At a charge of −3, its 3 nearest P (at first 1.76 Å away) move about 0.1 Å outwards. At a charge of −1, its 3 nearest P (at first 1.76 Å away) move by up to 0.3 Å inwards. At a charge of +1, one O atom nearby moves 1.2 Å towards the site, and then has 1 P at 1.51 Å, while one other O atom moves 0.8 Å away from the site, and one O and one P have formed a bond of 1.75 Å. At a charge of +3, one P atom nearby moves 1.1 Å away from the site, and then has 4 O at 1.50 to 1.74 Å, while 2 other P atoms move 1.1 Å away from the site, and 6 atoms have between them formed 3 O–P bonds of 1.75 Å.", "In the study in r²SCAN, the last electron at a charge of −3 is bound hardly more deeply, if at all, than one that traps itself in the perfect crystal, which gains 1.62 eV with its self-interaction avoided. So it may belong or pass to the host, and that charge may not be stable. HSE06 often makes so wide a gap too narrow, by a few tenths of an eV or, in the widest, by over 2 eV, so levels may lie further from one edge or both than is given, and one just inside the true gap may be missed."], "on_the_method": {"known_error": "This sort of defect wasn't checked systematically, but donors' levels deeper than 0.1 eV were 0.3 eV from measured ones on average, and anion vacancies' 0.5 eV."}}, "run_times": {"this_property": ["Our DFT code, r²SCAN single point (68 atoms, 3×3×3 k-mesh): 12 s on 16 vCPUs (Intel Xeon).", "Our DFT code, HSE06 single point with band energies (68 atoms, 2×2×2 k-mesh, bands at 1 k-point): 4.1 min on 16 vCPUs (Intel Xeon).", "Our DFT code, r²SCAN single point with band energies (68 atoms, 32 k-points, bands at 4 k-points): 18 s on 16 vCPUs (Intel Xeon).", "Our DFT code, r²SCAN DFPT Γ-point phonons, permittivity and Born charges with their ground state (68 atoms, 3×3×3 k-mesh, further k-points of its own for the field's response): 9.4 min on 16 vCPUs (Intel Xeon).", "pydefect, finite-size charge corrections, 44 runs: 2 to 4 s each on 4 vCPUs, summing to 2.0 min.", "Its runs, timed or not, include those on the perfect crystal, and the semilocal search for the defect's structures."]}}